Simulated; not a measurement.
{"material": "amorphous SiO₂/largely crystalline HfO₂ with an oxide layer of 75% Gd and 25% Ba", "family": "dipole layers between amorphous silica and largely crystalline hafnia", "design": {"dopant": "Ba", "codopant": "Gd", "share": 75}, "added_cations_1e14_per_cm2": {"Ba": 1.81, "Gd": 5.44}, "method": "Learned potentials made this structure. NEP89 quenched the two films, and PET-MAD relaxed them, and then, with every mass set to 25 u, melted the middle of the stack at 5000 K, held it at 3200 K for 4.5 ps, cooled it to 1400 K in 9 ps and then to 100 K, and relaxed it. r²SCAN in VASP at 420 eV (PAW, Γ point, dipole correction) then relaxed it for up to 12 steps, towards 0.12 eV/Å. Atoms tagged 0 stayed where the potentials put them, and those tagged 2 moved as one body. A threshold shift is the vacuum step of a blank, which is the same stack with a layer of HfO₂, less this stack's. The learned potential is poor for open 4f shells, so it melted Y in place of Gd, and only the DFT relaxation tells the two apart. There Gd is trivalent, with its 4f electrons held in the core, so their levels are left out of the gap. Our DFT code has no PAW file of Eu, Gd or Yb with 4f in the core, so VASP calculated these cells. The undoped ones are our DFT code's.", "check_against_measurements": "This method missed its check: for six elements, differences between mean shifts were 0.32 V off, where 0.25 was allowed and predicting no change gives 0.44. That supports a large change's direction, and not its size. The other quantities are unchecked. No measured shift was compared for Ba. Measured with Gd alone, in other stacks: about −0.35 V from a cap of unknown dose, though +0.11 V without the gate's silicon overlayer (Caraveo-Frescas et al., Applied Physics Letters, 2012).", "limits": "There is no silicon channel, gate metal or fixed charge, and the layer was put at the interface by hand. The potentials have no explicit long-range electrostatics. PET-MAD's energies favour large dipoles more than r²SCAN's do, so it probably exaggerates differences between layers. The slab's free faces can set its gap. The melt's height is fixed by an assumed volume for each oxide, which the added thickness mostly repeats.", "note": "This is one small glass. Its step scatters from glass to glass by 0.6 to 1.2 V, depending on the layer, so only the mean of many is a prediction. A state's shares are of its weight inside VASP's PAW spheres, and another division would give other shares.", "zero_of_the_shifts": "The blank only adds HfO₂ to HfO₂, which should shift nothing, yet its vacuum step lies 0.26 ± 0.05 V from that of the stack with no layer, for an unknown cause. So the zero of these shifts is unsure by about that much, and those from the blank were mostly more negative than the measured ones.", "threshold_shift_of_all_cells_V": {"mean": -0.857, "standard_error": 0.074, "cells": 128, "mean_from_the_stack_with_no_layer": -0.592}, "r2SCAN": {"vacuum_step_hafnia_less_silica_eV": -0.059, "slab_gap_eV": 3.788, "highest_filled_state_shares": {"O": 0.91, "Si": 0.0, "Hf": 0.08, "Gd": 0.01, "Ba": 0.0}, "lowest_empty_state_shares": {"O": 0.54, "Si": 0.32, "Hf": 0.04, "Gd": 0.07, "Ba": 0.03}, "threshold_shift_V": -1.031, "largest_force_left_eV_per_angstrom": 0.096, "dopants": {"Ba": {"effective_coordination_number": 5.99, "oxygen_bond_angstrom": 2.75, "share_of_its_oxygens_on_Si": 0.8, "share_of_its_oxygens_on_Hf": 0.2}, "Gd": {"effective_coordination_number": 5.11, "oxygen_bond_angstrom": 2.277, "share_of_its_oxygens_on_Si": 0.45, "share_of_its_oxygens_on_Hf": 0.55}}, "Si_O_Si_bridges": 43, "oxygens_on_one_Si": 10, "O_O_bonds": 0}, "structure_from_the_learned_potentials": {"cell_angstrom": [10.5, 10.5, 29.0], "elements": "O O O Si O O Si Si O O O O O O Si O O Si Si O O O Si O O Si Si Si Si O O O Si Si O O O O O O O O O Si O Si O O O O O O Si Si Si O Si O Si O Si O O Si O Si Si O O O O O O O Hf Hf O O O Hf O O O Hf O Hf Hf O O O O Hf O Hf O O Hf O Hf O Hf O O Hf O Hf O O O O O O Hf O O O O Hf Hf Hf O O O O O Hf O Hf O O O Hf Hf Hf O O Hf O Hf O O O O O O O Gd O O Ba O Gd O O O O Ba O Gd Gd O Gd Gd", "tags": "0101010001001100011110011111000000101000011100110011001110000000111100112121111221111222211111112111122221221222211122112221111212112112212211211111111111111111111", "positions_angstrom": [[1.491, 1.993, 8.676], [2.15, 4.589, 9.861], [9.067, 2.102, 5.17], [6.395, 8.906, 10.451], [9.126, 8.83, 7.328], [10.175, 6.26, 14.089], [10.117, 4.784, 8.052], [3.852, 3.66, 6.339], [1.049, 8.034, 7.394], [4.831, 8.65, 10.109], [8.272, 7.332, 5.327], [5.706, 0.946, 7.897], [7.086, 10.177, 9.692], [0.358, 10.041, 9.043], [5.2, 6.271, 6.953], [8.322, 10.027, 5.132], [3.523, 3.583, 7.899], [1.036, 0.834, 9.741], [2.47, 5.853, 10.841], [1.181, 5.984, 11.857], [7.177, 7.616, 9.896], [2.605, 4.09, 5.426], [10.39, 8.672, 8.33], [2.279, 0.284, 10.654], [7.854, 5.176, 10.144], [9.509, 1.7, 12.037], [7.677, 9.982, 12.957], [8.51, 3.643, 10.078], [1.323, 4.971, 5.801], [8.034, 4.657, 5.524], [4.728, 7.453, 5.948], [4.507, 6.543, 8.401], [7.152, 0.854, 8.648], [3.943, 8.838, 6.243], [2.578, 7.279, 9.955], [4.949, 4.838, 6.249], [9.982, 4.219, 9.562], [9.481, 3.463, 7.348], [6.614, 1.457, 5.451], [8.233, 0.871, 7.429], [0.058, 4.29, 5.062], [6.615, 9.12, 12.046], [3.797, 5.732, 11.731], [3.841, 7.863, 9.082], [1.112, 4.947, 7.429], [1.286, 8.006, 5.782], [0.036, 1.537, 10.787], [3.517, 2.536, 10.342], [4.82, 10.1, 5.817], [6.773, 6.34, 7.214], [8.637, 3.058, 11.615], [9.81, 7.593, 9.516], [9.26, 3.594, 5.73], [5.319, 1.043, 6.306], [2.607, 3.194, 9.158], [8.713, 0.586, 16.004], [3.332, 1.315, 11.44], [9.29, 6.03, 7.412], [9.034, 8.709, 5.703], [0.013, 8.662, 5.054], [8.076, 6.075, 6.331], [2.578, 8.879, 5.393], [1.52, 6.485, 5.304], [8.101, 0.973, 5.806], [8.587, 8.986, 13.833], [1.087, 5.802, 13.506], [8.504, 6.81, 10.366], [8.86, 7.008, 11.886], [3.565, 8.89, 7.822], [4.25, 2.17, 5.91], [4.783, 0.779, 11.796], [8.655, 0.298, 11.921], [6.957, 5.308, 23.24], [6.804, 5.497, 16.338], [4.245, 5.545, 23.34], [4.59, 9.831, 19.208], [1.53, 7.445, 17.083], [7.02, 3.556, 19.97], [5.628, 8.946, 17.788], [4.362, 1.643, 23.379], [8.269, 0.194, 23.382], [6.845, 2.444, 16.873], [0.102, 5.023, 21.324], [9.415, 9.291, 16.011], [7.989, 7.879, 16.056], [7.026, 7.236, 22.554], [1.463, 3.501, 21.771], [5.323, 7.258, 23.773], [0.043, 3.426, 23.359], [6.273, 5.992, 13.265], [2.879, 9.467, 18.191], [2.996, 2.878, 18.11], [4.97, 3.68, 18.177], [1.334, 8.334, 18.829], [8.491, 1.089, 21.073], [3.51, 9.71, 21.091], [9.619, 9.016, 23.175], [2.608, 6.974, 20.245], [3.773, 5.493, 19.611], [4.25, 9.025, 14.328], [9.296, 10.264, 19.688], [8.085, 7.994, 23.946], [8.372, 6.118, 21.409], [9.235, 5.045, 22.934], [5.752, 1.892, 21.946], [6.352, 2.104, 18.777], [2.776, 2.052, 22.298], [4.955, 5.332, 21.525], [0.149, 7.269, 20.071], [2.391, 4.958, 22.777], [3.04, 10.434, 23.539], [8.544, 8.949, 21.465], [6.447, 3.814, 21.792], [5.147, 6.429, 18.685], [4.35, 1.292, 18.683], [2.75, 3.599, 20.118], [10.318, 6.705, 23.42], [4.234, 8.872, 23.009], [6.611, 7.185, 17.508], [7.798, 2.094, 15.136], [4.692, 3.593, 23.854], [5.553, 10.453, 23.5], [8.08, 3.232, 22.838], [0.621, 9.448, 15.041], [9.956, 9.201, 17.995], [9.316, 5.93, 19.658], [8.019, 7.084, 18.818], [9.446, 1.737, 22.716], [1.152, 2.278, 17.338], [0.267, 0.288, 23.327], [6.425, 0.261, 19.796], [5.353, 4.168, 16.136], [6.889, 0.052, 21.874], [9.746, 2.722, 17.568], [10.061, 1.823, 13.512], [2.938, 7.286, 23.235], [1.748, 0.156, 21.806], [4.291, 5.836, 15.506], [1.355, 6.763, 22.028], [5.86, 8.707, 21.606], [0.456, 1.818, 21.26], [0.734, 10.119, 19.987], [0.897, 8.732, 22.142], [3.306, 3.393, 16.13], [7.598, 2.4, 9.39], [2.974, 0.732, 15.435], [1.534, 2.22, 14.764], [9.294, 3.254, 15.725], [8.708, 1.351, 18.593], [5.701, 3.982, 11.893], [2.735, 1.767, 12.883], [2.252, 5.542, 16.087], [5.948, 3.0, 14.521], [9.773, 4.393, 18.515], [2.583, 4.943, 18.098], [1.527, 4.398, 14.177], [0.361, 8.708, 12.479], [6.931, 0.583, 13.876], [4.616, 0.657, 14.012], [8.071, 6.692, 14.134], [2.162, 6.928, 14.079], [2.623, 9.16, 15.867], [4.397, 6.966, 13.606]]}, "structure_after_r2SCAN": {"cell_angstrom": [10.5, 10.5, 29.0], "elements": "O O O Si O O Si Si O O O O O O Si O O Si Si O O O Si O O Si Si Si Si O O O Si Si O O O O O O O O O Si O Si O O O O O O Si Si Si O Si O Si O Si O O Si O Si Si O O O O O O O Hf Hf O O O Hf O O O Hf O Hf Hf O O O O Hf O Hf O O Hf O Hf O Hf O O Hf O Hf O O O O O O Hf O O O O Hf Hf Hf O O O O O Hf O Hf O O O Hf Hf Hf O O Hf O Hf O O O O O O O Gd O O Ba O Gd O O O O Ba O Gd Gd O Gd Gd", "tags": "0101010001001100011110011111000000101000011100110011001110000000111100112121111221111222211111112111122221221222211122112221111212112112212211211111111111111111111", "positions_angstrom": [[1.491, 1.993, 8.676], [2.134, 4.592, 9.79], [9.067, 2.102, 5.17], [6.42, 8.89, 10.44], [9.126, 8.83, 7.328], [10.322, 6.212, 14.051], [10.117, 4.784, 8.052], [3.852, 3.66, 6.339], [1.049, 8.034, 7.394], [4.852, 8.625, 10.112], [8.272, 7.332, 5.327], [5.706, 0.946, 7.897], [7.08, 10.155, 9.657], [0.354, 10.046, 9.032], [5.2, 6.271, 6.953], [8.322, 10.027, 5.132], [3.523, 3.583, 7.899], [1.089, 0.807, 9.727], [2.498, 5.842, 10.758], [1.215, 5.947, 11.764], [7.207, 7.61, 9.875], [2.605, 4.09, 5.426], [10.39, 8.672, 8.33], [2.378, 0.221, 10.544], [7.854, 5.165, 10.051], [9.488, 1.654, 11.947], [7.78, 9.925, 12.897], [8.503, 3.641, 10.016], [1.323, 4.971, 5.801], [8.034, 4.657, 5.524], [4.728, 7.453, 5.948], [4.507, 6.543, 8.401], [7.152, 0.854, 8.648], [3.943, 8.838, 6.243], [2.555, 7.298, 9.912], [4.949, 4.838, 6.249], [9.998, 4.2, 9.554], [9.481, 3.463, 7.348], [6.614, 1.457, 5.451], [8.233, 0.871, 7.429], [0.058, 4.29, 5.062], [6.663, 9.082, 12.032], [3.865, 5.714, 11.572], [3.845, 7.868, 9.082], [1.112, 4.947, 7.429], [1.286, 8.006, 5.782], [0.145, 1.508, 10.827], [3.505, 2.535, 10.336], [4.82, 10.1, 5.817], [6.773, 6.34, 7.214], [8.635, 3.016, 11.527], [9.829, 7.586, 9.493], [9.26, 3.594, 5.73], [5.319, 1.043, 6.306], [2.601, 3.185, 9.15], [9.071, 0.67, 15.892], [3.401, 1.253, 11.375], [9.29, 6.03, 7.412], [9.034, 8.709, 5.703], [0.013, 8.662, 5.054], [8.076, 6.075, 6.331], [2.578, 8.879, 5.393], [1.52, 6.485, 5.304], [8.101, 0.973, 5.806], [8.742, 8.94, 13.718], [1.199, 5.744, 13.405], [8.52, 6.779, 10.338], [8.932, 6.912, 11.842], [3.565, 8.89, 7.822], [4.25, 2.17, 5.91], [4.894, 0.807, 11.695], [8.678, 0.242, 11.778], [7.14, 5.186, 23.02], [7.0, 5.499, 16.046], [4.428, 5.423, 23.119], [4.761, 9.757, 19.026], [1.672, 7.341, 16.952], [7.189, 3.421, 19.758], [5.76, 8.818, 17.632], [4.545, 1.52, 23.159], [8.452, 0.071, 23.161], [7.147, 2.441, 16.683], [0.29, 4.902, 21.104], [9.565, 9.3, 15.849], [8.082, 7.951, 15.949], [7.21, 7.113, 22.333], [1.646, 3.379, 21.55], [5.506, 7.136, 23.552], [0.226, 3.303, 23.139], [6.41, 5.936, 13.068], [3.038, 9.378, 18.043], [3.227, 2.748, 17.892], [5.185, 3.542, 17.953], [1.499, 8.251, 18.678], [8.693, 0.945, 20.869], [3.683, 9.604, 20.866], [9.802, 8.893, 22.954], [2.792, 6.84, 20.033], [3.962, 5.358, 19.426], [4.405, 9.022, 14.196], [9.419, 10.102, 19.501], [8.269, 7.871, 23.726], [8.555, 5.996, 21.188], [9.418, 4.923, 22.713], [5.935, 1.77, 21.726], [6.593, 1.979, 18.547], [2.959, 1.93, 22.077], [5.138, 5.21, 21.304], [0.318, 7.152, 19.862], [2.574, 4.836, 22.556], [3.223, 10.312, 23.318], [8.727, 8.827, 21.244], [6.63, 3.692, 21.571], [5.312, 6.238, 18.405], [4.579, 1.175, 18.423], [2.968, 3.451, 19.901], [10.501, 6.583, 23.199], [4.418, 8.75, 22.789], [6.778, 7.106, 17.338], [8.102, 2.111, 14.924], [4.875, 3.47, 23.634], [5.736, 10.331, 23.279], [8.263, 3.11, 22.618], [0.755, 9.414, 14.852], [10.146, 9.124, 17.783], [9.507, 5.793, 19.469], [8.198, 6.936, 18.621], [9.63, 1.615, 22.496], [1.329, 2.206, 17.168], [0.45, 0.165, 23.106], [6.608, 0.136, 19.596], [5.556, 4.113, 15.971], [7.072, -0.07, 21.653], [9.898, 2.561, 17.407], [9.885, 1.825, 13.472], [3.121, 7.163, 23.015], [1.932, 0.034, 21.586], [4.458, 5.76, 15.327], [1.538, 6.64, 21.807], [6.043, 8.584, 21.386], [0.648, 1.71, 21.057], [0.857, 10.006, 19.806], [1.08, 8.609, 21.922], [3.544, 3.286, 15.906], [7.582, 2.401, 9.338], [3.093, 0.673, 15.39], [1.586, 2.142, 14.718], [9.576, 3.271, 15.601], [8.814, 1.206, 18.426], [5.74, 3.911, 11.844], [2.761, 1.606, 12.816], [2.393, 5.454, 15.94], [6.228, 3.016, 14.35], [9.91, 4.204, 18.388], [2.802, 4.791, 17.913], [1.666, 4.314, 13.991], [0.448, 8.594, 12.357], [7.102, 0.524, 13.862], [4.755, 0.661, 13.974], [8.175, 6.557, 14.145], [2.294, 6.883, 13.922], [2.758, 9.06, 15.732], [4.556, 6.952, 13.44]]}, "run_times": ["melt and quench of 2 cells with the learned potential PET-MAD, 64 runs (163 atoms): 2,073 to 5,103 s each on 4 vCPUs (AMD EPYC, Intel Xeon).", "r²SCAN relaxation in VASP, 128 runs (163 atoms): 1,079 to 4,768 s each on 16 vCPUs (AMD EPYC, Intel Xeon).", "HSE06 single point in VASP, 4 runs (163 atoms): 1,829 to 2,457 s each on 16 vCPUs (AMD EPYC, Intel Xeon)."]}